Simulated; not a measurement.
{"material": "amorphous SiO₂/largely crystalline HfO₂ with an oxide layer of 75% Yb and 25% In", "family": "dipole layers between amorphous silica and largely crystalline hafnia", "design": {"dopant": "Yb", "codopant": "In", "share": 25}, "added_cations_1e14_per_cm2": {"In": 1.81, "Yb": 5.44}, "method": "Learned potentials made this structure. NEP89 quenched the two films, and PET-MAD relaxed them, and then, with every mass set to 25 u, melted the middle of the stack at 5000 K, held it at 3200 K for 4.5 ps, cooled it to 1400 K in 9 ps and then to 100 K, and relaxed it. r²SCAN in VASP at 420 eV (PAW, Γ point, dipole correction) then relaxed it for up to 12 steps, towards 0.12 eV/Å. Atoms tagged 0 stayed where the potentials put them, and those tagged 2 moved as one body. A threshold shift is the vacuum step of a blank, which is the same stack with a layer of HfO₂, less this stack's. The learned potential is poor for open 4f shells, so it melted Lu in place of Yb, and only the DFT relaxation tells the two apart. There Yb is trivalent, with its 4f electrons held in the core, so their levels are left out of the gap. Our DFT code has no PAW file of Eu, Gd or Yb with 4f in the core, so VASP calculated these cells. The undoped ones are our DFT code's.", "check_against_measurements": "This method missed its check: for six elements, differences between mean shifts were 0.32 V off, where 0.25 was allowed and predicting no change gives 0.44. That supports a large change's direction, and not its size. The other quantities are unchecked. No measured shift was compared for In. No measured shift was compared for Yb.", "limits": "There is no silicon channel, gate metal or fixed charge, and the layer was put at the interface by hand. The potentials have no explicit long-range electrostatics. PET-MAD's energies favour large dipoles more than r²SCAN's do, so it probably exaggerates differences between layers. The slab's free faces can set its gap. The melt's height is fixed by an assumed volume for each oxide, which the added thickness mostly repeats.", "note": "This is one small glass. Its step scatters from glass to glass by 0.6 to 1.2 V, depending on the layer, so only the mean of many is a prediction. A state's shares are of its weight inside VASP's PAW spheres, and another division would give other shares.", "zero_of_the_shifts": "The blank only adds HfO₂ to HfO₂, which should shift nothing, yet its vacuum step lies 0.26 ± 0.05 V from that of the stack with no layer, for an unknown cause. So the zero of these shifts is unsure by about that much, and those from the blank were mostly more negative than the measured ones. This layer's mean shift is negative from the blank and positive from the stack with no layer, so the calculation doesn't show which way it moves a threshold.", "threshold_shift_of_all_cells_V": {"mean": -0.165, "standard_error": 0.072, "cells": 125, "mean_from_the_stack_with_no_layer": 0.103}, "r2SCAN": {"vacuum_step_hafnia_less_silica_eV": -0.894, "slab_gap_eV": 2.72, "highest_filled_state_shares": {"O": 0.94, "Si": 0.0, "Hf": 0.06, "Yb": 0.0, "In": 0.0}, "lowest_empty_state_shares": {"O": 0.42, "Si": 0.0, "Hf": 0.04, "Yb": 0.1, "In": 0.44}, "threshold_shift_V": -0.161, "largest_force_left_eV_per_angstrom": 0.472, "dopants": {"In": {"effective_coordination_number": 4.29, "oxygen_bond_angstrom": 2.111, "share_of_its_oxygens_on_Si": 0.11, "share_of_its_oxygens_on_Hf": 0.78}, "Yb": {"effective_coordination_number": 5.04, "oxygen_bond_angstrom": 2.187, "share_of_its_oxygens_on_Si": 0.24, "share_of_its_oxygens_on_Hf": 0.67}}, "Si_O_Si_bridges": 45, "oxygens_on_one_Si": 6, "O_O_bonds": 0}, "structure_from_the_learned_potentials": {"cell_angstrom": [10.5, 10.5, 29.0], "elements": "O Si O O O Si Si Si Si O O Si O O Si O O Si O O O Si O O O O O Si Si Si O O O O O Si O Si O Si O O O Si Si O O O Si Si O O Si O Si O O O O O O Si O O Si O O O O O O Si Hf O O Hf O Hf O Hf O O Hf O Hf O O O O O Hf Hf Hf O O Hf O O O Hf O Hf O Hf O O O O Hf Hf Hf Hf O Hf O O O Hf O O O O O Hf O Hf O O O O Hf O O O O Hf O O O O O Hf O O O O Yb Yb Yb O O O O O Yb In Yb O O O O O In Yb", "tags": "00010110100001111010110111100011010001011100000110011110100001100101011122221121112222111111222122112222111122111222211221212211111221112122221111111111111111111111", "positions_angstrom": [[9.705, 2.914, 5.235], [5.353, 4.503, 6.646], [2.316, 9.972, 5.76], [6.23, 3.639, 10.547], [0.91, 6.389, 7.576], [9.22, 6.187, 11.896], [4.368, 1.278, 13.492], [0.956, 6.766, 5.977], [1.604, 7.179, 11.6], [6.154, 0.969, 7.842], [7.594, 1.298, 5.673], [10.492, 2.656, 8.386], [0.578, 3.699, 7.29], [5.182, 9.948, 9.941], [4.956, 2.709, 10.937], [1.564, 7.27, 9.986], [1.796, 10.229, 10.449], [9.18, 1.547, 6.012], [3.904, 2.576, 14.39], [6.654, 5.392, 6.267], [1.248, 3.33, 11.528], [2.043, 10.036, 12.051], [1.204, 1.643, 8.764], [9.453, 1.909, 11.811], [7.392, 8.67, 9.964], [5.309, 1.949, 12.314], [8.903, 8.253, 17.527], [7.882, 5.614, 7.272], [3.874, 9.891, 6.297], [2.011, 6.292, 8.762], [0.082, 7.133, 12.213], [6.329, 6.237, 9.904], [5.508, 2.968, 6.129], [2.324, 5.764, 12.0], [10.183, 0.298, 5.662], [0.75, 9.684, 6.225], [4.953, 0.424, 5.594], [7.636, 7.174, 9.544], [9.308, 1.839, 7.61], [2.368, 4.408, 11.071], [9.806, 0.182, 9.858], [3.825, 3.805, 11.432], [0.666, 5.363, 5.153], [6.073, 1.426, 6.276], [3.725, 6.947, 6.459], [9.153, 5.271, 6.428], [5.13, 4.514, 8.267], [2.209, 4.844, 9.51], [10.124, 3.279, 11.274], [10.303, 4.247, 5.969], [4.221, 5.457, 6.002], [9.906, 3.394, 9.683], [0.793, 0.118, 9.217], [8.812, 9.71, 12.116], [6.318, 4.712, 9.351], [3.804, 10.355, 7.861], [7.292, 0.621, 10.791], [2.442, 7.147, 5.523], [4.506, 8.368, 6.222], [0.769, 9.697, 7.859], [0.193, 8.203, 5.76], [6.49, 9.676, 10.853], [5.947, 8.994, 12.215], [7.91, 7.113, 7.923], [4.909, 0.551, 8.81], [2.414, 8.433, 12.218], [7.689, 4.542, 8.493], [4.428, 1.871, 9.669], [3.37, 6.848, 8.055], [2.148, 0.948, 15.906], [8.891, 6.538, 10.351], [8.886, 0.477, 11.176], [0.986, 6.499, 23.408], [0.977, 2.497, 21.84], [0.986, 5.022, 22.024], [4.484, 1.245, 23.42], [1.175, 3.423, 17.67], [5.672, 5.901, 19.4], [2.735, 5.348, 23.84], [1.045, 2.98, 19.554], [2.776, 3.887, 20.194], [10.193, 1.349, 19.522], [6.233, 3.908, 22.314], [6.236, 0.097, 23.847], [0.982, 1.242, 23.42], [7.982, 10.275, 22.026], [7.874, 10.282, 18.682], [7.976, 3.277, 18.34], [0.288, 6.394, 18.717], [9.897, 3.995, 20.172], [1.028, 10.331, 19.726], [4.26, 2.471, 19.733], [7.984, 6.498, 23.411], [4.48, 7.746, 21.833], [0.984, 10.277, 22.019], [8.169, 8.42, 19.483], [2.732, 2.539, 23.794], [7.979, 2.498, 21.834], [9.546, 4.596, 12.007], [5.603, 8.716, 14.126], [6.236, 7.788, 23.788], [7.983, 1.246, 23.418], [4.485, 10.273, 22.031], [2.734, 3.906, 22.318], [3.88, 6.632, 18.853], [6.336, 0.845, 16.932], [2.523, 8.997, 20.233], [4.372, 2.863, 17.762], [6.233, 9.16, 22.316], [9.733, 9.163, 22.304], [2.507, 9.442, 16.475], [10.468, 7.332, 16.732], [5.859, 1.248, 19.687], [4.484, 6.493, 23.415], [2.727, 7.791, 23.785], [9.726, 2.542, 23.796], [7.979, 7.748, 21.826], [2.019, 7.393, 19.119], [9.86, 9.152, 20.238], [9.735, 5.353, 23.838], [4.483, 5.022, 22.025], [0.676, 9.019, 15.533], [9.734, 7.793, 23.775], [5.592, 10.048, 18.43], [4.48, 2.494, 21.835], [2.732, 9.159, 22.31], [6.254, 8.819, 20.067], [9.084, 5.56, 16.803], [9.795, 6.944, 14.944], [5.763, 4.056, 20.075], [9.019, 5.035, 18.664], [9.735, 0.098, 23.836], [6.234, 5.346, 23.839], [2.422, 1.361, 19.624], [5.894, 8.369, 17.284], [4.39, 6.772, 16.585], [2.729, 0.096, 23.839], [5.527, 6.626, 14.7], [7.983, 5.025, 22.023], [0.986, 7.747, 21.822], [6.231, 2.539, 23.789], [9.732, 3.91, 22.319], [3.704, 10.064, 17.908], [7.45, 8.55, 14.824], [3.88, 8.469, 15.362], [9.078, 0.261, 14.997], [9.507, 8.725, 13.767], [2.812, 3.036, 16.409], [4.878, 4.556, 14.125], [7.688, 6.36, 19.386], [2.297, 7.294, 17.027], [3.654, 5.0, 15.763], [1.098, 9.09, 18.136], [5.168, 0.176, 14.328], [6.372, 3.019, 16.942], [0.496, 0.616, 14.839], [7.766, 6.132, 15.096], [0.74, 10.257, 12.977], [8.131, 6.599, 12.973], [6.632, 4.116, 15.095], [5.828, 5.481, 17.513], [3.176, 0.521, 12.647], [8.05, 1.646, 19.73], [7.861, 9.919, 16.468]]}, "structure_after_r2SCAN": {"cell_angstrom": [10.5, 10.5, 29.0], "elements": "O Si O O O Si Si Si Si O O Si O O Si O O Si O O O Si O O O O O Si Si Si O O O O O Si O Si O Si O O O Si Si O O O Si Si O O Si O Si O O O O O O Si O O Si O O O O O O Si Hf O O Hf O Hf O Hf O O Hf O Hf O O O O O Hf Hf Hf O O Hf O O O Hf O Hf O Hf O O O O Hf Hf Hf Hf O Hf O O O Hf O O O O O Hf O Hf O O O O Hf O O O O Hf O O O O O Hf O O O O Yb Yb Yb O O O O O Yb In Yb O O O O O In Yb", "tags": "00010110100001111010110111100011010001011100000110011110100001100101011122221121112222111111222122112222111122111222211221212211111221112122221111111111111111111111", "positions_angstrom": [[9.705, 2.914, 5.235], [5.353, 4.503, 6.646], [2.316, 9.972, 5.76], [6.248, 3.635, 10.53], [0.91, 6.389, 7.576], [9.24, 6.153, 11.885], [4.501, 1.249, 13.461], [0.956, 6.766, 5.977], [1.61, 7.177, 11.585], [6.154, 0.969, 7.842], [7.594, 1.298, 5.673], [10.492, 2.656, 8.386], [0.578, 3.699, 7.29], [5.201, 9.972, 9.956], [4.981, 2.7, 10.91], [1.555, 7.272, 9.973], [1.889, 10.247, 10.412], [9.18, 1.547, 6.012], [4.098, 2.592, 14.322], [6.654, 5.392, 6.267], [1.312, 3.294, 11.513], [2.123, 10.053, 12.015], [1.204, 1.643, 8.764], [9.503, 1.892, 11.808], [7.394, 8.673, 9.929], [5.394, 1.904, 12.242], [9.174, 8.285, 17.404], [7.882, 5.614, 7.272], [3.874, 9.891, 6.297], [2.011, 6.292, 8.762], [0.085, 7.133, 12.184], [6.332, 6.236, 9.908], [5.508, 2.968, 6.129], [2.333, 5.763, 11.98], [10.183, 0.298, 5.662], [0.75, 9.684, 6.225], [4.953, 0.424, 5.594], [7.645, 7.171, 9.545], [9.308, 1.839, 7.61], [2.408, 4.403, 11.068], [9.858, 0.172, 9.862], [3.875, 3.813, 11.436], [0.666, 5.363, 5.153], [6.073, 1.426, 6.276], [3.725, 6.947, 6.459], [9.153, 5.271, 6.428], [5.13, 4.514, 8.267], [2.232, 4.844, 9.508], [10.183, 3.253, 11.271], [10.303, 4.247, 5.969], [4.221, 5.457, 6.002], [9.928, 3.395, 9.686], [0.836, 0.113, 9.216], [8.855, 9.662, 12.069], [6.322, 4.715, 9.347], [3.804, 10.355, 7.861], [7.344, 0.617, 10.781], [2.442, 7.147, 5.523], [4.506, 8.368, 6.222], [0.769, 9.697, 7.859], [0.193, 8.203, 5.76], [6.527, 9.681, 10.846], [6.003, 8.988, 12.209], [7.91, 7.113, 7.923], [4.909, 0.551, 8.81], [2.418, 8.435, 12.197], [7.689, 4.542, 8.493], [4.419, 1.88, 9.646], [3.37, 6.848, 8.055], [2.358, 0.965, 15.821], [8.894, 6.518, 10.344], [8.932, 0.461, 11.173], [1.288, 6.542, 23.238], [1.28, 2.539, 21.67], [1.288, 5.065, 21.854], [4.786, 1.288, 23.25], [1.42, 3.492, 17.546], [5.927, 6.025, 19.235], [3.038, 5.391, 23.67], [1.332, 3.014, 19.415], [3.054, 3.942, 20.045], [10.497, 1.391, 19.363], [6.536, 3.951, 22.144], [6.538, 0.139, 23.676], [1.284, 1.284, 23.25], [8.284, 10.318, 21.856], [8.142, 10.319, 18.579], [8.27, 3.344, 18.214], [0.495, 6.462, 18.64], [10.196, 4.031, 20.04], [1.328, 10.395, 19.6], [4.553, 2.565, 19.572], [8.287, 6.54, 23.241], [4.783, 7.788, 21.662], [1.286, 10.32, 21.848], [8.464, 8.463, 19.342], [3.035, 2.581, 23.624], [8.281, 2.541, 21.664], [9.65, 4.586, 11.991], [5.801, 8.724, 14.138], [6.539, 7.83, 23.618], [8.286, 1.289, 23.248], [4.787, 10.316, 21.861], [3.036, 3.949, 22.148], [4.112, 6.734, 18.674], [6.612, 0.944, 16.851], [2.806, 9.046, 20.089], [4.624, 2.95, 17.609], [6.536, 9.202, 22.146], [10.035, 9.205, 22.134], [2.712, 9.471, 16.373], [10.705, 7.334, 16.599], [6.121, 1.324, 19.533], [4.787, 6.535, 23.245], [3.03, 7.833, 23.615], [10.029, 2.585, 23.626], [8.282, 7.79, 21.655], [2.243, 7.453, 19.007], [10.158, 9.205, 20.086], [10.037, 5.396, 23.668], [4.786, 5.064, 21.855], [0.875, 9.064, 15.446], [10.037, 7.836, 23.605], [5.833, 10.107, 18.299], [4.783, 2.537, 21.665], [3.035, 9.202, 22.14], [6.517, 8.802, 19.883], [9.363, 5.566, 16.696], [9.951, 6.998, 14.837], [6.02, 4.165, 19.876], [9.308, 5.089, 18.561], [10.038, 0.141, 23.666], [6.536, 5.389, 23.669], [2.72, 1.422, 19.46], [6.268, 8.625, 17.038], [4.478, 6.705, 16.427], [3.032, 0.139, 23.669], [5.691, 6.633, 14.627], [8.286, 5.068, 21.853], [1.288, 7.79, 21.652], [6.533, 2.582, 23.619], [10.034, 3.953, 22.149], [3.952, 10.065, 17.762], [7.682, 8.562, 14.705], [4.05, 8.43, 15.3], [9.234, 0.299, 14.89], [9.704, 8.806, 13.72], [3.036, 3.055, 16.281], [5.138, 4.568, 13.98], [7.941, 6.41, 19.215], [2.432, 7.274, 16.898], [3.804, 5.014, 15.578], [1.38, 9.13, 18.026], [5.303, 0.154, 14.304], [6.645, 3.067, 16.852], [0.648, 0.696, 14.815], [7.937, 6.18, 15.077], [0.816, 10.348, 12.912], [8.109, 6.456, 12.946], [6.815, 4.148, 14.999], [6.045, 5.634, 17.338], [3.281, 0.491, 12.652], [8.338, 1.687, 19.562], [8.051, 9.93, 16.384]]}, "run_times": ["melt and quench of 2 cells with the learned potential PET-MAD, 64 runs (164 atoms): 4,088 to 6,541 s each on 4 vCPUs (AMD EPYC).", "r²SCAN relaxation in VASP, 127 runs (164 atoms): 902 to 9,894 s each on 16 vCPUs (AMD EPYC, Intel Xeon).", "HSE06 single point in VASP, 4 runs (164 atoms): 1,234 to 2,274 s each on 16 vCPUs (AMD EPYC).", "r²SCAN relaxation in VASP, with no result as it passed its time limit: 24,004 s on 16 vCPUs (AMD EPYC)."]}